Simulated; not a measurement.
{"formula": "C10H8CdClN3S", "space_group": "P-1", "property": "band gap", "method": {"name": "HSE06, without phonons or spin–orbit coupling, but for the values that name the coupling", "program": "dft", "known_error": "In our tests on 150 semiconductors to which it gave 1 to 4 eV, HSE06 missed the measured gap by 0.3 eV on average, and was up to about 1 eV too narrow in ionic ones."}, "notes": ["Coordinates of k are in the reciprocal axes of the conventional cell."], "structure": {"cell": {"a": 7.318, "b": 8.359, "c": 10.462, "alpha": 105.02, "beta": 98.21, "gamma": 111.93}, "sites": [["Cd", "2i", 0.1358, 0.4003, 0.0998], ["C", "2i", 0.1665, 0.4285, 0.4177], ["C", "2i", 0.2241, -0.0052, 0.4954], ["C", "2i", 0.236, 0.5035, 0.5615], ["C", "2i", 0.243, 0.0352, 0.9981], ["C", "2i", 0.2985, 0.0828, 0.6387], ["C", "2i", 0.3185, 0.0734, 0.4087], ["C", "2i", 0.4058, 0.6679, 0.6205], ["C", "2i", 0.4273, 0.6698, 0.3914], ["C", "2i", 0.47, 0.2471, 0.6959], ["C", "2i", 0.4936, 0.2427, 0.4635], ["N", "2i", 0.2557, 0.1797, 0.0588], ["N", "2i", 0.2577, 0.5074, 0.3361], ["N", "2i", 0.4541, 0.6607, 0.1577], ["H", "2i", 0.0311, 0.2995, 0.3671], ["H", "2i", 0.0897, 0.8646, 0.4528], ["H", "2i", 0.1569, 0.4324, 0.6243], ["H", "2i", 0.2205, 0.0214, 0.7065], ["H", "2i", 0.2596, 0.0068, 0.2982], ["H", "2i", 0.4307, 0.7459, 0.1096], ["H", "2i", 0.4662, 0.73, 0.7311], ["H", "2i", 0.4361, 0.3709, 0.8776], ["S", "2i", 0.2379, 0.838, 0.9153], ["Cl", "2i", 0.0639, 0.3715, 0.8457]], "relaxed_in": "r²SCAN+rVV10", "starting_structure": "a measured one from the Crystallography Open Database"}, "values": {"band_gap_eV": 3.49, "gap_type": "indirect", "valence_top_at": "zone-boundary point k = (0, 0.5, 0)", "conduction_bottom_at": "Γ", "least_direct_gap_eV": 3.58, "least_direct_gap_at": "Γ", "band_gap_with_spin_orbit_eV": 3.49}, "ground_state": {"method": "r²SCAN+rVV10", "program": "dft", "energy_above_hull_meV_per_atom": 213, "band_gap_eV": 2.73, "magnetic_order": "none"}, "notes_on_the_results": {"notes": ["Spin–orbit coupling doesn't change the gap in r²SCAN on this structure, and so is taken not to change HSE06's."]}, "run_times": {"this_property": ["HSE06 single point with band energies (48 atoms, 24 k-points, bands at 6 k-points): 42 s on 32 vCPUs (AMD EPYC).", "r²SCAN single point, 2 runs (48 atoms): 11 s (24 k-points) and 28 s (100 k-points) on 16 vCPUs (AMD EPYC).", "r²SCAN single point with band energies, 2 runs (48 atoms, 24 k-points): 18 s (bands at 22 k-points) and 28 s (bands at 93 k-points) on 16 vCPUs (AMD EPYC).", "r²SCAN+SOC single point with band energies (48 atoms, 24 k-points, with a search for the band edges over many further k-points): 42 s on 16 vCPUs (AMD EPYC).", "Together these used 56 vCPU-minutes.", "Of these, the runs added for a study of the band edges with spin–orbit coupling (methods run: r²SCAN, r²SCAN+SOC) used 34 vCPU-minutes.", "A calculation may also rest on runs that weren't added for it."]}}